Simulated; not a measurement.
{"formula": "MgZnSe2", "space_group": "Pmc2_1", "property": "point defect", "of": {"defect": "Mg on Zn's site"}, "method": {"name": "DD-RSH-CAM supercell at one k-point, with the atoms held where r²SCAN+rVV10 left them after a search in PBEsol, and corrected for its size", "program": "VASP 6.6.1, with our DFT code for the band gap and the permittivities, and pydefect 0.10.1 for the correction"}, "notes": ["Charges from +2 to −2 were calculated, in a supercell of 48 atoms whose images lie 9.8 Å apart. There, at one mean-value k-point, away from Γ, VASP relaxed 17 defect structures with PBEsol, and then, with r²SCAN+rVV10, the best at each charge that the defect held. A relaxation stops, often at its first step in the second functional, once it is predicted to gain under 4 meV more in the first or 8 meV in the second, and that gain is counted. One that runs out of steps may have up to 50 meV left. The size correction (after Kumagai and Oba) uses a static permittivity of 7.6 to 8.1 by axis.", "An electron that might trap itself beside it wasn't sought. Only the nearest neighbours are listed, so longer bonds may be left out.", "The remaining notes are on the crystal's structure and ground state.", "The gap in r²SCAN+rVV10 is typically 20 to 30% too narrow, by our tests."], "caution": "Some of these results are doubtful; see the notes after them.", "structure": {"cell": {"a": 4.081, "b": 7.11, "c": 6.685}, "sites": [["Mg", "2a", 0, 0.1706, 0], ["Zn", "2b", 0.5, 0.3363, 0.4994], ["Se", "2a", 0, 0.1738, 0.3841], ["Se", "2b", 0.5, 0.3436, 0.8662]], "relaxed_in": "r²SCAN+rVV10", "starting_structure": "a calculated one from the Alexandria database"}, "values": {"host_band_gap_eV": 3.8, "stable_charges": [0], "transition_levels": []}, "ground_state": {"method": "r²SCAN+rVV10", "program": "our DFT code", "energy_above_hull_meV_per_atom": 27, "magnetic_order": "none"}, "notes_on_the_results": {"notes": ["VASP then ran DD-RSH-CAM on two of the defect's structures and on the perfect cell, with the atoms held. Those are the states that were stable in r²SCAN or might become so, and the hybrid hasn't tested any other charge. The valence-band top is the perfect cell's highest level, moved by r²SCAN's step from its k-point to the true top, and the gap of 3.8 eV is DD-RSH-CAM's by our DFT code. DD-RSH-CAM's share of exact exchange falls from 100% at short range to 19% at long range, which is the inverse of the crystal's electronic permittivity, and is half way between at 0.4 Å.", "The defect is neutral at every Fermi level, with no level found in the gap. No positive state was found to be stable in the gap (though the crossing (+2/0) lies only 0.26 eV inside the valence band). No negative state was found to be stable in the gap.", "Counting from the valence-band top, the study from r²SCAN+rVV10's energies, in HSE06's gap of 3.0 eV, has no level in the gap.", "At a charge of 0, it has 4 Se at 2.56 Å, where Zn had 4 Se at 2.46 Å.", "Another form of this crystal is 3 meV per atom lower, so this one may be unstable to a distortion that this supercell can't hold."], "on_the_method": {"known_error": "This sort of defect wasn't checked systematically, but donors' levels deeper than 0.1 eV were 0.4 eV from measured ones on average, and anion vacancies' 0.2 eV."}}, "run_times": {"this_property": ["Our DFT code, r²SCAN DFPT permittivity and Born charges with their ground state (8 atoms, 90 k-points, further k-points of its own for the field's response): 32 s on 16 vCPUs (AMD EPYC).", "Our DFT code, RPA@r²SCAN dielectric matrix at one q-point with its ground state (8 atoms, 2 k-points, 809 empty bands, 150 eV screening cutoff): 14 s on 16 vCPUs (Intel Xeon).", "Our DFT code, DD-RSH-CAM single point (8 atoms, 54 k-points): 24 s on 16 vCPUs (AMD EPYC).", "Our DFT code, r²SCAN single point, 2 runs (8 atoms): 7 s (54 k-points) and 10 s (192 k-points) on 4 vCPUs (AMD EPYC).", "Our DFT code, r²SCAN single point with band energies, 2 runs (8 atoms, 54 k-points): 8 s (bands at 4 k-points) and 16 s (bands at 78 k-points) on 4 vCPUs (AMD EPYC).", "Our DFT code, HSE06 single point (8 atoms, 54 k-points): 43 s on 16 vCPUs (Intel Xeon).", "Our DFT code, r²SCAN single point with band energies (8 atoms, 108 k-points, bands at 4 k-points): 7 s on 4 vCPUs (AMD EPYC).", "Our DFT code, r²SCAN DFPT Γ-point phonons, permittivity and Born charges with their ground state (8 atoms, 90 k-points, further k-points of its own for the field's response): 95 s on 16 vCPUs (Intel Xeon).", "pydefect, finite-size charge corrections, 17 runs: 2 to 3 s each on 4 vCPUs (AMD EPYC), summing to 42 s.", "Its runs, timed or not, include those on the perfect crystal, and the semilocal search for the defect's structures."]}}